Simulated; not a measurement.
{"formula": "Ru2TaAl", "space_group": "P4/mmm", "property": "Bader charges", "method": {"name": "r²SCAN, with Bader's analysis of the density", "program": "our DFT code", "known_error": "In our tests on over 100 crystals, our DFT code's and VASP's mean charges of an element differed by 0.01 e in the median, and by about 0.3 e at most, in perchlorates, where our DFT code's match a calculation with all the electrons."}, "notes": ["A Bader charge is not an oxidation state: in a salt it's usually smaller, and in an alloy it also counts how the atoms share the space.", "Our own script averages the atoms' charges, and gives any maximum of the density on a bond between two like atoms of a non-metal or metalloid to those atoms.", "Electrons between the atoms, as in an electride, count as an atom's unless the density has a maximum there.", "The values leave out spin–orbit coupling."], "values": {"mean_charges_e": {"Ru": -1.66, "Ta": 1.37, "Al": 1.95}, "mean_basin_volumes_Å3": {"Ru": 20.0, "Ta": 12.5, "Al": 5.6}}, "structure": {"cell": {"a": 4.31, "c": 3.123}, "sites": [["Ru", "2e", 0, 0.5, 0.5], ["Ta", "1a", 0, 0, 0], ["Al", "1c", 0.5, 0.5, 0]], "relaxed_in": "r²SCAN", "starting_structure": "a calculated one from the Open Quantum Materials Database"}, "ground_state": {"method": "r²SCAN", "program": "our DFT code", "energy_above_hull_meV_per_atom": 77, "magnetic_order": "none"}, "notes_on_the_results": {"notes": ["The remaining notes are on the crystal's structure and ground state.", "The crystal lies 77 meV per atom above another structure of this formula, one from the Materials Project in space group Fm-3m."]}, "run_times": {"this_property": ["Our DFT code, r²SCAN single point with Bader charges (4 atoms, 3,630 k-points): 33 s on 4 vCPUs (Intel Xeon)."]}}